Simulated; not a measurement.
{"formula": "C10H2F4", "space_group": "P2_1/c", "property": "band gap under pressure", "method": {"name": "r²SCAN+rVV10, from cells of slightly less and more volume with the shape and atoms relaxed, at 0 K", "program": "dft", "known_error": "In our tests of r²SCAN on nine mostly stiff crystals without moments, the gap's dE/d ln V was on average 1.0 eV from the measured one and its dE/dP 7 meV per GPa, though a soft crystal's error per GPa can be many times that."}, "notes": ["Its molecules, chains or layers are only weakly bound to one another, so the modulus, and any slope per GPa, is rough.", "The remaining notes are on the crystal's structure and ground state.", "In a crystal of molecules, the gap in r²SCAN+rVV10 was typically 35 to 45% narrower than by G₀W₀ in our tests."], "caution": "Some of these results are doubtful; see the notes after them.", "structure": {"cell": {"a": 6.003, "b": 11.406, "c": 5.562, "beta": 101.17}, "sites": [["C", "4e", 0.0845, 0.1016, 0.1185], ["C", "4e", 0.1126, 0.5524, 0.3249], ["C", "4e", 0.1937, 0.0505, 0.9486], ["C", "4e", 0.2238, 0.6032, 0.1495], ["C", "4e", 0.3221, 0.6464, 0.0018], ["H", "4e", 0.4084, 0.686, 0.8724], ["F", "4e", 0.17, 0.1989, 0.232], ["F", "4e", 0.3806, 0.1008, 0.9006]], "relaxed_in": "r²SCAN+rVV10", "starting_structure": "a measured one from the Crystallography Open Database"}, "values": {"gap_slope_with_pressure_meV_per_GPa": -51.7, "gap_slope_with_log_volume_eV": 0.64, "least_direct_gap_slope_with_log_volume_eV": 0.78, "hydrostatic_bulk_modulus_GPa": 12.3}, "ground_state": {"method": "r²SCAN+rVV10", "program": "dft", "energy_above_hull_meV_per_atom": 579, "band_gap_eV": 3.02, "magnetic_order": "none"}, "notes_on_the_results": {"notes": ["With 2% less and more volume (steps of 0.02 in ln V), and the shape and atoms relaxed, the pressure changes by +0.27 and −0.22 GPa, which is a bulk modulus of 12.3 GPa. Each 1% of volume changes a by 0.17%, b by −0.02% and c by 0.76%, and the angles too.", "The r²SCAN+rVV10 gap changes by −11 meV when squeezed and by +15 meV when stretched, so dE/d ln V is 0.64 eV and dE/dP is −51.7 meV per GPa.", "The least direct gap changes by −15 meV when squeezed and by +16 meV when stretched, so its dE/d ln V is 0.78 eV and its dE/dP is −63.4 meV per GPa.", "A slope of under 1 eV in the volume is within the method's error, so even its sign is unsure.", "The remaining notes are on the crystal's structure and ground state.", "Its volume ends 6% smaller than in the measured structure from which it began. The calculation leaves out thermal and zero-point expansion."]}, "run_times": {"this_property": ["r²SCAN+rVV10 relaxation in a fixed cell, 9 runs (32 atoms, 120 k-points): from 18 s (1 step) to 64 s (6 steps) on 16 vCPUs (Intel Xeon), summing to 5.6 min.", "r²SCAN+rVV10 single point with band energies, 3 runs (32 atoms, bands at 37 k-points): from 10 s (24 k-points) to 19 s (32 k-points) on 16 vCPUs (Intel Xeon), summing to 43 s.", "Together these used 1.7 vCPU-hours."]}}